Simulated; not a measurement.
{"subject": "A step of wet etching: the Si–O bond of SiH(OH)₂–OSiH₃, attacked in water by water, with 3 further water molecules", "context": "The cluster is a free molecule that stands for one site of hydrogen silsesquioxane, with no lattice to hold it. The etchant is met in rinses and every aqueous bath. Clusters and etchants are crossed systematically, so this needn't be a workable etch, and one step's rate isn't a film's etch rate.", "cluster_smiles": "O[SiH:1](O)[O:2][SiH3]", "etchant_smiles": "[OH2:3]", "numbered_atoms": "1 is the centre, 2 leaves it, and 3 or an atom like it attacks. Protons on N, O, S and halogens are free to move, so the names are of the starting forms.", "total_charge": 0, "method": {"search": "A learned potential (OrbMol-v2), with a correction for the solvent that we fitted to DFT, searched at random for the complexes, intermediates and saddles, with protons passing directly or by way of the other molecules. It kept only paths on which the named etchant breaks the named bond, though a water may bind the centre too, and which leave the cluster's other bonds whole. So an attack by another of the molecules, on another bond or on a capping group may be faster. Most of that search ran on a quicker network that we taught to copy the potential, which then refined the lowest. All structures are closed shells, so no path by way of radicals, or of the solid's own electrons and holes, was searched.", "structures_and_vibrations": "B3LYP-D4 in PySCF, in a C-PCM continuum of water with SMD's radii (but at least 2 Å for metals), then converged the lowest candidates, followed each saddle downhill to both its ends by relaxations in short steps, and gave the vibrations, by differences of its forces. Its basis is def2-SVP on H to F, and def2-TZVP on heavier atoms without the main groups' f functions, with diffuse functions on N, chalcogens and halogens. Every structure, vibration and energy here is from DFT or beyond. ", "energies": "Final energies are single points by PySCF, in the def2-TZVPD basis with density fitting, in SMD's continuum of water at 25 °C, with SMD18's radii for Br and I and at least 2 Å for each metal. Elements past Kr have def2's scalar-relativistic core potentials, and there is no other relativity, no spin–orbit coupling and no counterpoise correction. The second continuum is C-PCM, with 1.2 times the van der Waals radii (1.32 Å for H, and at least 2.4 Å for metals) and no surface tensions. The values in a vacuum are on the same structures. There most ions with two or more negative charges don't bind their last electrons, which only the basis holds in. CCSD(T) is a composite estimate of its basis limit in a vacuum, with ωB97M-V's solvation energy added: Hartree–Fock in quadruple zeta, MP2's correlation extrapolated from triple and quadruple zeta (both by PySCF), and Psi4's DLPNO-CCSD(T) less its local MP2 in triple zeta, with its normal cut-offs, but for a tight one on pairs and looser ones on triples. The bases are jun-cc-pV(n+d)Z for H, B to F and Al to Cl, cc-pwCVnZ for the d block, and aug-cc-pwCVnZ less its highest diffuse shell for the heavier p block, with core potentials from Cu on. The d block's outer cores and the heavier p block's d shells are correlated, and other cores are frozen. On 14 small reactions of ours, the local approximation was 0.014 eV (0.6% of their mean size) from canonical CCSD(T) on average, and at most 0.04 eV (3%), and bound every complex a little too weakly.", "charges_and_bond_orders": "Charges, Wiberg's bond orders (both in intrinsic atomic orbitals) and frontier levels are ωB97M-V's in SMD. Atoms are numbered by their lines in that point's own structure, and angles are in degrees.", "free_energies": "A free energy adds to each method's energy the zero-point and thermal terms of a rigid rotor and harmonic oscillator, with Grimme's free-rotor entropy for soft modes, at 1 mol/L. Each state is the lowest arrangement that was found for it, with no symmetry number or entropy of conformers, so values are for one bond. Changes of conformer and of hydrogen bonds, the moves of protons away from an intermediate's centre or within the reactants' and products' complexes, and a metal's uptake of water are all taken to be fast.", "barriers_and_rates": "The barrier is the largest rise in free energy along the path, from the separate reactants, their complex, or any intermediate that is reached before that rise's top. B3LYP-D4, with estimated thermal terms, judges which minima off the path are so reached. But where such a minimum seemed deep enough to raise the barrier, and its way in lay within about 30 kJ/mol of that top, ωB97M-V at 25 °C settles it for all methods. Every method's barrier is along the path that is lowest by ωB97M-V, which needn't be its own lowest. Rates are Eyring's, with no tunnelling or recrossing. The continuum is that of pure water at 25 °C at every temperature, which is a rough stand-in for a hot or concentrated bath, and its own entropy is counted in the energy. Bringing molecules together costs a gas's entropy here, so a barrier from the separate reactants probably grows too fast with temperature, by roughly 15 kJ/mol in 100 K, and these rates give no reliable activation energy."}, "known_errors": "These calculations missed their check against measurements, in every method. On 31 measured rates of molecules in water, ωB97M-V's barriers are 13 kJ/mol (17%) off on average, which is over a hundredfold in rate. It orders 49 of 53 clearly different pairs of molecules' rates rightly, but its differences are about as far off as the measured ones are large. Against 19 etch rates of Si, Ge and their compounds, each taken as one site's barrier, it's 27 kJ/mol (30%) off, and orders only 16 of 21 clear pairs rightly, so it doesn't predict selectivities. Its 22 activation energies are 30 kJ/mol (51%) too low on average. No molecule tested an oxidation, fluoride's attack on Si, or any bond of Si or Ge but Si–O, and nothing tested HfO₂, ZrO₂, a low-k film or any III–V compound but AlN. For Si–O bonds, ωB97M-V's barriers are 13 kJ/mol (19%) too high on average for four methylsiloxanes with H₃O⁺ and OH⁻, but 30 (30%) too low against six etch rates of silica. In our own tests, three new searches in place of the one, with an earlier and less thorough way of following them up, moved 102 barriers by 4 kJ/mol (6%) on average, 13 of them by over 10, and by at most 26. Converging and vibrating the structures again in a triple-zeta basis on every atom moved 21 smaller cases' barriers by 1.2 kJ/mol (1.4%) on average, and by at most 4. The forces leave out the grid's response. Adding it, on a finer grid, moved 34 structures' free energies by 0.3 kJ/mol on average (0.4% of a typical barrier), and by at most 3.", "separate_reactants": {"about": "The zero of every level is the cluster alone at 1 mol/L, and the etchant together with its waters at 13.8 mol/L, which is pure water's 55.3 shared among such clusters, each in the continuum.", "cluster": {"centre": "Si2", "centre's_charge": 1.71, "centre's_neighbours": [{"atoms": "Si2–O4", "group": "O(Si), which leaves", "length_ang": 1.625, "bond_order": 0.73, "charge": -1.02, "hydrogen_bonds_accepted": 0}, {"atoms": "Si2–O1", "group": "OH", "length_ang": 1.64, "bond_order": 0.77, "charge": -0.91, "hydrogen_bonds_accepted": 0, "angle_from_the_leaving_atom": 112}, {"atoms": "Si2–O3", "group": "OH", "length_ang": 1.645, "bond_order": 0.74, "charge": -0.92, "hydrogen_bonds_accepted": 0, "angle_from_the_leaving_atom": 105}, {"atoms": "Si2–H7", "group": "H", "length_ang": 1.468, "bond_order": 0.84, "charge": -0.21, "angle_from_the_leaving_atom": 110}], "highest_filled_eV": -11.179, "lowest_empty_eV": 0.828}, "etchant_with_its_waters": {"molecules": "4 H₂O", "highest_filled_eV": -11.552}}, "mechanism": "associative: the centre takes a new group, and the bond breaks afterwards", "lowest_path_found": [{"point": "the reactants' complex", "molecules": "Si₂H₆O₃ + 4 H₂O", "free_energy_at_25_C_kJ_per_mol": {"ωB97M-V": 12.5, "PBE0-D3(BJ)": 7.6, "r²SCAN-D4": 6.3, "LC-ωPBE-D3(BJ)": 12.8, "CCSD(T)": 15.6, "ωB97M-V in C-PCM": 11.7}, "energy_without_thermal_terms_by_ωB97M-V_kJ_per_mol": -39.5, "centre": "Si2", "centre's_charge": 1.68, "centre's_neighbours": [{"atoms": "Si2–O4", "group": "O(Si), which leaves", "length_ang": 1.632, "bond_order": 0.72, "charge": -1.02, "hydrogen_bonds_accepted": 0}, {"atoms": "Si2–O1", "group": "OH", "length_ang": 1.645, "bond_order": 0.74, "charge": -0.91, "hydrogen_bonds_accepted": 1, "angle_from_the_leaving_atom": 106}, {"atoms": "Si2–O3", "group": "OH", "length_ang": 1.633, "bond_order": 0.79, "charge": -0.94, "hydrogen_bonds_accepted": 0, "angle_from_the_leaving_atom": 113}, {"atoms": "Si2–H11", "group": "H", "length_ang": 1.47, "bond_order": 0.84, "charge": -0.21, "angle_from_the_leaving_atom": 108}]}, {"point": "saddle 1", "what": "Between the two ends of its descents, Si2–O9 forms, H18 moves from O8 to O7 and H21 moves from O9 to O8.", "unstable_mode_per_cm": "690i", "that_mode_mostly_changes": ["O7–H18", "O8–H18"], "free_energy_at_25_C_kJ_per_mol": {"ωB97M-V": 82.1, "PBE0-D3(BJ)": 73.0, "r²SCAN-D4": 63.2, "LC-ωPBE-D3(BJ)": 79.3, "CCSD(T)": 93.9, "ωB97M-V in C-PCM": 88.2}, "energy_without_thermal_terms_by_ωB97M-V_kJ_per_mol": 25.8, "note": "By ωB97M-V, with the thermal terms, it lies under a neighbouring minimum, and so is no barrier from that side.", "centre": "Si2", "centre's_charge": 1.62, "centre's_neighbours": [{"atoms": "Si2–O4", "group": "O(Si), which leaves", "length_ang": 1.757, "bond_order": 0.56, "charge": -1.05, "hydrogen_bonds_accepted": 0}, {"atoms": "Si2–O1", "group": "OH", "length_ang": 1.703, "bond_order": 0.66, "charge": -0.88, "hydrogen_bonds_accepted": 1, "angle_from_the_leaving_atom": 91}, {"atoms": "Si2–O3", "group": "OH", "length_ang": 1.71, "bond_order": 0.65, "charge": -0.88, "hydrogen_bonds_accepted": 1, "angle_from_the_leaving_atom": 91}, {"atoms": "Si2–O9", "group": "OH", "length_ang": 1.823, "bond_order": 0.5, "charge": -0.87, "hydrogen_bonds_accepted": 1, "angle_from_the_leaving_atom": 178}, {"atoms": "Si2–H11", "group": "H", "length_ang": 1.486, "bond_order": 0.81, "charge": -0.25, "angle_from_the_leaving_atom": 91}], "other_changing_bonds": [{"atoms": "O7–H18", "length_ang": 1.22, "bond_order": 0.41}, {"atoms": "O8–H18", "length_ang": 1.203, "bond_order": 0.43}, {"atoms": "O8–H21", "length_ang": 1.05, "bond_order": 0.61}, {"atoms": "O9–H21", "length_ang": 1.476, "bond_order": 0.23}]}, {"point": "intermediate 1", "what": "an adduct", "molecules": "Si₂H₇O₄⁻ + H₃O⁺ + 2 H₂O", "free_energy_at_25_C_kJ_per_mol": {"ωB97M-V": 82.9, "PBE0-D3(BJ)": 75.4, "r²SCAN-D4": 68.8, "LC-ωPBE-D3(BJ)": 81.3, "CCSD(T)": 90.9, "ωB97M-V in C-PCM": 89.7}, "energy_without_thermal_terms_by_ωB97M-V_kJ_per_mol": 21.1, "centre": "Si2", "centre's_charge": 1.64, "centre's_neighbours": [{"atoms": "Si2–O4", "group": "O(Si), which leaves", "length_ang": 1.829, "bond_order": 0.47, "charge": -0.98, "hydrogen_bonds_accepted": 1}, {"atoms": "Si2–O1", "group": "OH", "length_ang": 1.764, "bond_order": 0.59, "charge": -0.97, "hydrogen_bonds_accepted": 0, "angle_from_the_leaving_atom": 178}, {"atoms": "Si2–O3", "group": "OH", "length_ang": 1.697, "bond_order": 0.66, "charge": -0.88, "hydrogen_bonds_accepted": 1, "angle_from_the_leaving_atom": 88}, {"atoms": "Si2–O6", "group": "OH", "length_ang": 1.701, "bond_order": 0.66, "charge": -0.88, "hydrogen_bonds_accepted": 1, "angle_from_the_leaving_atom": 88}, {"atoms": "Si2–H11", "group": "H", "length_ang": 1.494, "bond_order": 0.78, "charge": -0.27, "angle_from_the_leaving_atom": 88}]}, {"point": "saddle 2", "what": "Between the two ends of its descents, Si2–O4 breaks and H22 moves from O9 to O4.", "unstable_mode_per_cm": "559i", "that_mode_mostly_changes": ["O4–H22", "O9–H22"], "free_energy_at_25_C_kJ_per_mol": {"ωB97M-V": 75.8, "PBE0-D3(BJ)": 68.6, "r²SCAN-D4": 62.2, "LC-ωPBE-D3(BJ)": 73.5, "CCSD(T)": 83.8, "ωB97M-V in C-PCM": 79.3}, "energy_without_thermal_terms_by_ωB97M-V_kJ_per_mol": 22.6, "note": "By ωB97M-V, with the thermal terms, it lies under a neighbouring minimum, and so is no barrier from that side.", "centre": "Si2", "centre's_charge": 1.64, "centre's_neighbours": [{"atoms": "Si2–O4", "group": "OH(Si), which leaves", "length_ang": 1.904, "bond_order": 0.41, "charge": -0.92, "hydrogen_bonds_accepted": 0}, {"atoms": "Si2–O1", "group": "OH", "length_ang": 1.741, "bond_order": 0.61, "charge": -0.96, "hydrogen_bonds_accepted": 0, "angle_from_the_leaving_atom": 178}, {"atoms": "Si2–O3", "group": "OH", "length_ang": 1.691, "bond_order": 0.67, "charge": -0.88, "hydrogen_bonds_accepted": 1, "angle_from_the_leaving_atom": 87}, {"atoms": "Si2–O6", "group": "OH", "length_ang": 1.686, "bond_order": 0.68, "charge": -0.88, "hydrogen_bonds_accepted": 1, "angle_from_the_leaving_atom": 87}, {"atoms": "Si2–H11", "group": "H", "length_ang": 1.487, "bond_order": 0.78, "charge": -0.26, "angle_from_the_leaving_atom": 85}], "other_changing_bonds": [{"atoms": "O4–H22", "length_ang": 1.205, "bond_order": 0.42}, {"atoms": "O9–H22", "length_ang": 1.213, "bond_order": 0.41}]}, {"point": "the products' complex", "molecules": "SiH₄O₃ + SiH₄O + 3 H₂O", "free_energy_at_25_C_kJ_per_mol": {"ωB97M-V": 22.8, "PBE0-D3(BJ)": 17.8, "r²SCAN-D4": 17.3, "LC-ωPBE-D3(BJ)": 23.5, "CCSD(T)": 25.8, "ωB97M-V in C-PCM": 28.0}, "energy_without_thermal_terms_by_ωB97M-V_kJ_per_mol": -26.9, "centre": "Si2", "centre's_charge": 1.67, "centre's_neighbours": [{"atoms": "Si2–O4", "group": "OH(Si), which leaves", "length_ang": 3.699, "bond_order": 0, "charge": -0.9, "hydrogen_bonds_accepted": 1}, {"atoms": "Si2–O1", "group": "OH", "length_ang": 1.643, "bond_order": 0.76, "charge": -0.94, "hydrogen_bonds_accepted": 0}, {"atoms": "Si2–O3", "group": "OH", "length_ang": 1.638, "bond_order": 0.77, "charge": -0.95, "hydrogen_bonds_accepted": 0}, {"atoms": "Si2–O7", "group": "OH", "length_ang": 1.642, "bond_order": 0.76, "charge": -0.94, "hydrogen_bonds_accepted": 0}, {"atoms": "Si2–H11", "group": "H", "length_ang": 1.472, "bond_order": 0.85, "charge": -0.22}]}], "barrier": {"at_25_C_kJ_per_mol": {"ωB97M-V": 82.9, "PBE0-D3(BJ)": 75.4, "r²SCAN-D4": 68.8, "LC-ωPBE-D3(BJ)": 81.3, "CCSD(T)": 93.9, "ωB97M-V in C-PCM": 89.7}, "range_over_the_methods_kJ_per_mol": 25.1, "that_range_as_percent_of_ωB97M-V's_barrier": 30, "by_ωB97M-V_it_runs": "from the separate reactants to intermediate 1", "its_parts_by_ωB97M-V_kJ_per_mol": {"energy_in_a_vacuum": 13.0, "the_continuum": 8.1, "zero_point_energy": 12.8, "thermal_enthalpy": -5.0, "minus_T_times_entropy": 54.0}, "the_same_rise_by_the_structures'_B3LYP-D4_kJ_per_mol": 85.1}, "rates": [{"celsius": 25, "barrier_by_ωB97M-V_kJ_per_mol": 82.9, "log10_of_the_rate_per_second_in_pure_water": {"ωB97M-V": -1.7, "PBE0-D3(BJ)": -0.4, "r²SCAN-D4": 0.7, "LC-ωPBE-D3(BJ)": -1.4, "CCSD(T)": -3.7, "ωB97M-V in C-PCM": -2.9}}, {"celsius": 80, "barrier_by_ωB97M-V_kJ_per_mol": 92.9, "log10_of_the_rate_per_second_in_pure_water": {"ωB97M-V": -0.9, "PBE0-D3(BJ)": 0.2, "r²SCAN-D4": 1.2, "LC-ωPBE-D3(BJ)": -0.6, "CCSD(T)": -2.6, "ωB97M-V in C-PCM": -1.9}}, {"celsius": 160, "barrier_by_ωB97M-V_kJ_per_mol": 108.7, "log10_of_the_rate_per_second_in_pure_water": {"ωB97M-V": -0.2, "PBE0-D3(BJ)": 0.9, "r²SCAN-D4": 1.7, "LC-ωPBE-D3(BJ)": 0.2, "CCSD(T)": -1.6, "ωB97M-V in C-PCM": -0.9}}], "net_reaction": {"about": "That bond's reaction with the neutral reagent, between separate molecules in the continuum with no explicit water, each at 1 mol/L but for water, which is pure. Against eight measured equilibria, ωB97M-V's net reactions are 28 kJ/mol (109%) too favourable for the four in which HF replaces a borate's OH, and 6 (47%) off on average for the rest.", "smiles": "O + O[SiH](O)O[SiH3] >> O[SiH3] + O[SiH](O)O", "free_energy_at_25_C_kJ_per_mol": {"ωB97M-V": 4.3, "PBE0-D3(BJ)": 4.6, "r²SCAN-D4": 3.9, "LC-ωPBE-D3(BJ)": 5.9, "CCSD(T)": 6.7, "ωB97M-V in C-PCM": 4.9}, "energy_without_thermal_terms_by_ωB97M-V_kJ_per_mol": 18.8}, "other_saddles_or_held_points": {"about": "These are the structures' own B3LYP-D4 energies, with no thermal terms, above the reactants' complex. None is on the paths above.", "list": [{"between": ["the reactants' complex", "an adduct"], "is_a_saddle": true, "energy_kJ_per_mol": 50.0, "changing_bonds_ang": ["Si–O 2.31"]}, {"between": ["intermediate 1", "an adduct"], "is_a_saddle": true, "energy_kJ_per_mol": 74.3, "changing_bonds_ang": ["O–H 1.19", "O–H 1.23"]}, {"between": ["intermediate 1", "a side reaction's product"], "is_a_saddle": true, "energy_kJ_per_mol": 80.2, "changing_bonds_ang": ["O–H 1.47", "O–H 1.23", "O–H 1.20", "O–H 1.05"]}, {"between": ["the products' complex", "an adduct"], "is_a_saddle": true, "energy_kJ_per_mol": 93.2, "changing_bonds_ang": ["O–H 1.58", "O–H 1.57", "O–H 1.21", "O–H 1.02", "O–H 1.21"]}, {"between": ["an adduct", "an adduct"], "is_a_saddle": true, "energy_kJ_per_mol": 98.2, "changing_bonds_ang": ["O–H 1.54", "O–H 1.54", "O–H 1.03", "O–H 1.20", "O–H 1.03", "O–H 1.22"]}]}, "starts_in_the_search": 10727, "series": ["Si–OSiH₃, with OH or H on the centre, in which what changes is the number of H groups on the centre", "SiH(OH)₂–OSiH₃ with each etchant"], "structures_ang": {"the separate cluster": ["O -1.277 1.884 0.457", "Si -0.528 0.517 0.965", "O -1.491 -0.809 0.823", "O 0.790 0.180 0.076", "Si 1.501 -0.727 -1.105", "H -1.636 1.933 -0.444", "H -0.141 0.790 2.353", "H -2.372 -0.798 1.228", "H 2.922 -0.323 -1.189", "H 0.829 -0.480 -2.403", "H 1.403 -2.166 -0.761"], "the reactants' complex": ["O -0.592 1.648 0.775", "Si -1.813 0.546 0.763", "O -2.155 0.061 -0.757", "O -1.331 -0.685 1.719", "Si -0.728 -2.203 1.917", "O 1.802 -1.198 -0.790", "O 0.000 0.017 -2.377", "O 0.039 2.661 -1.616", "O 1.933 0.611 1.256", "H -0.373 2.121 -0.079", "H -3.045 1.100 1.343", "H -1.411 -0.025 -1.411", "H -1.572 -2.917 2.904", "H 0.661 -2.120 2.425", "H -0.745 -2.933 0.627", "H 1.032 1.006 1.187", "H 2.690 -1.295 -1.166", "H 0.707 -0.466 -1.867", "H -0.017 -0.374 -3.264", "H 0.926 3.050 -1.641", "H 1.909 -0.572 -0.028", "H 0.127 1.778 -2.047", "H 1.957 0.188 2.128"], "saddle 1": ["O 0.419 1.233 0.305", "Si 0.696 -0.163 1.238", "O 0.065 -1.634 0.636", "O -0.768 0.137 2.163", "Si -1.927 1.274 2.240", "O -1.388 0.901 -1.772", "O -0.264 -1.504 -2.018", "O 2.060 -0.888 -2.210", "O 2.214 -0.426 0.263", "H 1.171 1.471 -0.259", "H 1.514 -0.193 2.478", "H -0.798 -1.828 1.034", "H -2.711 1.383 0.977", "H -2.876 0.911 3.327", "H -1.383 2.625 2.548", "H -0.785 -0.648 -2.053", "H -0.826 1.106 -0.986", "H 0.896 -1.187 -2.224", "H -0.219 -1.697 -1.036", "H -2.298 0.905 -1.436", "H 2.198 -0.668 -1.193", "H 2.824 -1.049 0.683", "H 2.186 -0.060 -2.703"], "intermediate 1": ["O 2.430 1.247 1.508", "Si 1.040 0.994 0.453", "O 0.097 0.553 1.793", "O -0.444 0.760 -0.591", "Si -1.074 1.900 -1.599", "O 1.789 -0.261 -0.418", "O -1.510 -1.512 -0.526", "O -1.658 -1.478 2.033", "O 0.719 -2.646 -1.089", "H 3.076 1.869 1.146", "H 1.120 2.390 -0.073", "H 0.604 0.617 2.616", "H -0.098 2.319 -2.638", "H -1.511 3.111 -0.857", "H -2.253 1.293 -2.265", "H 2.680 -0.432 -0.078", "H 0.850 -2.822 -2.034", "H -1.107 -0.543 -0.585", "H -1.672 -1.629 0.477", "H -1.047 -0.692 2.032", "H -2.504 -1.153 2.381", "H -0.713 -2.101 -0.778", "H 1.187 -1.786 -0.907"], "saddle 2": ["O 2.832 -0.980 0.914", "Si 1.122 -0.843 0.613", "O 1.257 -0.721 -1.069", "O -0.758 -0.681 0.362", "Si -1.843 -1.860 0.807", "O 1.025 0.593 1.492", "O -0.377 2.881 0.991", "O -0.040 0.918 -2.820", "O -1.613 1.300 -0.728", "H 3.178 -1.879 0.824", "H 0.802 -2.167 1.207", "H 2.183 -0.747 -1.352", "H -1.784 -2.105 2.268", "H -1.569 -3.128 0.090", "H -3.187 -1.357 0.437", "H 1.883 0.840 1.868", "H 0.188 2.099 1.214", "H 0.231 3.541 0.625", "H -1.218 2.041 -0.182", "H 0.450 0.266 -2.257", "H -0.445 0.395 -3.529", "H -1.198 0.303 -0.177", "H -1.118 1.290 -1.599"], "the products' complex": ["O 0.444 -0.698 2.660", "Si 1.307 -1.419 1.461", "O 2.281 -0.343 0.701", "O -0.478 -0.670 -1.691", "Si 0.507 -0.381 -2.992", "O -1.388 1.331 -0.188", "O 0.309 -2.190 0.410", "O -2.136 0.081 2.128", "O 1.257 2.074 0.088", "H -0.492 -0.436 2.490", "H 2.180 -2.429 2.081", "H 1.919 0.554 0.464", "H -0.281 0.101 -4.156", "H 1.541 0.632 -2.666", "H 1.148 -1.674 -3.322", "H -2.078 1.928 -0.517", "H -1.738 0.936 0.648", "H 0.003 -1.688 -0.387", "H -0.875 0.102 -1.198", "H -2.747 -0.662 1.988", "H -2.548 0.622 2.821", "H 0.293 1.900 -0.027", "H 1.570 2.329 -0.794"]}, "run_times": ["search by a learned potential (OrbMol-v2) plus a model of solvation, 3 runs (11 to 23 atoms): 52 to 1,179 s each on 16 vCPUs (AMD EPYC).", "convergence of saddles, with the descents to their ends, by B3LYP-D4 in C-PCM water, in PySCF, 8 runs (23 atoms): 276 to 1,079 s each on 8 vCPUs (AMD EPYC, Intel Xeon).", "relaxation of the lowest candidates by B3LYP-D4 in C-PCM water, in PySCF, 4 runs (23 atoms): 29 to 311 s each on 8 vCPUs (AMD EPYC, Intel Xeon).", "vibrations by B3LYP-D4 in C-PCM water, in PySCF, 5 runs (23 atoms): 308 to 703 s each on 16 vCPUs (AMD EPYC).", "def2-TZVPD single points in PySCF, in four functionals in SMD water, and in ωB97M-V also in C-PCM and a vacuum, 14 runs (3 to 23 atoms): 18 to 897 s each on 4 vCPUs (AMD EPYC, Intel Xeon).", "relaxation of the lowest candidates by B3LYP-D4 in C-PCM water, in PySCF, 5 runs (3 to 12 atoms): 17 to 135 s each on 4 vCPUs (AMD EPYC).", "vibrations by B3LYP-D4 in C-PCM water, in PySCF, 5 runs (3 to 12 atoms): 7 to 235 s each on 4 vCPUs (AMD EPYC, Intel Xeon).", "search by a learned potential (OrbMol-v2) plus a model of solvation, 3 runs (3 to 8 atoms): 10 to 155 s each on 4 vCPUs (AMD EPYC)."]}